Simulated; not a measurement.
{"series": "Core levels of the products of the adsorption of PCl3 on the close-packed faces of bare metals", "what_changes": "the metal", "about": "These values are gathered from the members' own records, and the series may have further members that aren't given here. A pair of members is compared in the methods that have both. The methods disagree on it if two put it in opposite orders, each by more than any stated margin, and it's otherwise too close to tell if one is within that margin. Signs are counted likewise. A percentage is null where the mean size is within the margin. Agreement between methods doesn't show that they're right.", "quantities": [{"quantity": "P 2p3/2 binding energy from the Fermi level, in eV", "methods_and_checks": ["Plane-wave PAW DFT in VASP 6.6.1, as the difference of total energies with and without a core hole, corrected on a surface for the hole's periodic images. Each functional takes the same structure, which r²SCAN+rVV10 in our DFT code relaxed, mostly from a learned potential's proposal. Each element's binding energies are tied to one measured line, so the functionals' agreement on their size shows little, and it's their changes between members that test them. The runs have a frozen core, and on our test molecules r²SCAN's 2p shifts of Al, Si, P and S were on average 6 to 7% larger than all-electron PySCF's, by up to 0.6 eV, and some metals' were off by as large a share or more. A small shift whose initial- and final-state parts nearly cancel can be off by a larger one. A member with unlike atoms of an element gives the sort that its note names. Unless the quantity names an element, that atom can be of another element from one member to the next, as the one that binds comes first. Outside metals each face has its own zero, its vacuum level, so a change of binding energy between faces includes that of their potentials, and spectra wouldn't show it as it stands. Members can differ in their site and coverage, and their own records have the known errors."], "members": [{"member": "bare Co(0001)", "note": "2p3/2 of P, bonded to 3 Co of the surface; its sort is unchecked against measurements", "r²SCAN": 127.83, "RPBE": 128.02, "PBEsol": 128.19}, {"member": "bare Cu(111)", "note": "2p3/2 of P, bonded to 4 Cu of the surface; its sort is unchecked against measurements", "r²SCAN": 127.75, "RPBE": 127.9, "PBEsol": 128.07}, {"member": "bare Mo(110)", "note": "2p3/2 of P, bonded to 4 Mo of the surface; its own record has a doubt; its sort is unchecked against measurements", "r²SCAN": 127.94, "RPBE": 128.08, "PBEsol": 128.22}, {"member": "bare Ru(0001)", "note": "2p3/2 of P, bonded to 3 Ru of the surface; its sort is unchecked against measurements", "r²SCAN": 128.17, "RPBE": 128.26, "PBEsol": 128.39}, {"member": "bare Rh(111)", "note": "2p3/2 of P, bonded to 3 Rh of the surface; its sort is unchecked against measurements", "r²SCAN": 128.5, "RPBE": 128.59, "PBEsol": 128.72}, {"member": "bare W(110)", "note": "2p3/2 of P, bonded to 4 W of the surface; its sort is unchecked against measurements", "r²SCAN": 128.14, "RPBE": 128.26, "PBEsol": 128.38}, {"member": "bare Ir(111)", "note": "2p3/2 of P in ClP, bonded to Cl, and to 3 Ir of the surface; its sort is unchecked against measurements", "r²SCAN": 130.1, "RPBE": 130.08, "PBEsol": 130.17}], "agreement": {"margin": 0.1, "all methods": {"on_each_member's_sign": {"agree": 7, "disagree": 0}, "on_each_pair's_order": {"agree": 18, "disagree": 0, "too_close_to_tell": 3}}, "RPBE against r²SCAN": {"on_each_member's_sign": {"agree": 7, "disagree": 0}, "on_each_pair's_order": {"agree": 18, "disagree": 0, "too_close_to_tell": 3}, "mean_difference": 0.109, "mean_absolute_difference_as_percent_of_the_mean_size": 0.1, "mean_absolute_difference_in_changes_between_members_as_percent_of_their_mean_size": 9.3}, "PBEsol against r²SCAN": {"on_each_member's_sign": {"agree": 7, "disagree": 0}, "on_each_pair's_order": {"agree": 18, "disagree": 0, "too_close_to_tell": 3}, "mean_difference": 0.244, "mean_absolute_difference_as_percent_of_the_mean_size": 0.2, "mean_absolute_difference_in_changes_between_members_as_percent_of_their_mean_size": 13.1}}}, {"quantity": "shift from free PCl3's P bonded to 3 Cl, in eV", "methods_and_checks": ["Plane-wave PAW DFT in VASP 6.6.1, as the difference of total energies with and without a core hole, corrected on a surface for the hole's periodic images. Each functional takes the same structure, which r²SCAN+rVV10 in our DFT code relaxed, mostly from a learned potential's proposal. Each element's binding energies are tied to one measured line, so the functionals' agreement on their size shows little, and it's their changes between members that test them. The runs have a frozen core, and on our test molecules r²SCAN's 2p shifts of Al, Si, P and S were on average 6 to 7% larger than all-electron PySCF's, by up to 0.6 eV, and some metals' were off by as large a share or more. A small shift whose initial- and final-state parts nearly cancel can be off by a larger one. A member with unlike atoms of an element gives the sort that its note names. Unless the quantity names an element, that atom can be of another element from one member to the next, as the one that binds comes first. Outside metals each face has its own zero, its vacuum level, so a change of binding energy between faces includes that of their potentials, and spectra wouldn't show it as it stands. Members can differ in their site and coverage, and their own records have the known errors."], "members": [{"member": "bare Co(0001)", "note": "2p3/2 of P, bonded to 3 Co of the surface; counted from free PCl3's P bonded to 3 Cl; its sort is unchecked against measurements", "r²SCAN": -7.02, "RPBE": -6.84, "PBEsol": -6.44}, {"member": "bare Cu(111)", "note": "2p3/2 of P, bonded to 4 Cu of the surface; counted from free PCl3's P bonded to 3 Cl; its sort is unchecked against measurements", "r²SCAN": -7.26, "RPBE": -7.13, "PBEsol": -6.74}, {"member": "bare Mo(110)", "note": "2p3/2 of P, bonded to 4 Mo of the surface; counted from free PCl3's P bonded to 3 Cl; its own record has a doubt; its sort is unchecked against measurements", "r²SCAN": -7.29, "RPBE": -7.11, "PBEsol": -6.77}, {"member": "bare Ru(0001)", "note": "2p3/2 of P, bonded to 3 Ru of the surface; counted from free PCl3's P bonded to 3 Cl; its sort is unchecked against measurements", "r²SCAN": -6.64, "RPBE": -6.5, "PBEsol": -6.17}, {"member": "bare Rh(111)", "note": "2p3/2 of P, bonded to 3 Rh of the surface; counted from free PCl3's P bonded to 3 Cl; its sort is unchecked against measurements", "r²SCAN": -6.22, "RPBE": -6.07, "PBEsol": -5.72}, {"member": "bare W(110)", "note": "2p3/2 of P, bonded to 4 W of the surface; counted from free PCl3's P bonded to 3 Cl; its sort is unchecked against measurements", "r²SCAN": -6.81, "RPBE": -6.69, "PBEsol": -6.43}, {"member": "bare Ir(111)", "note": "2p3/2 of P in ClP, bonded to Cl, and to 3 Ir of the surface; counted from free PCl3's P bonded to 3 Cl; its sort is unchecked against measurements", "r²SCAN": -4.19, "RPBE": -4.2, "PBEsol": -3.92}], "agreement": {"margin": 0.1, "all methods": {"on_each_member's_sign": {"agree": 7, "disagree": 0}, "on_each_pair's_order": {"agree": 19, "disagree": 0, "too_close_to_tell": 2}}, "RPBE against r²SCAN": {"on_each_member's_sign": {"agree": 7, "disagree": 0}, "on_each_pair's_order": {"agree": 20, "disagree": 0, "too_close_to_tell": 1}, "mean_difference": 0.127, "mean_absolute_difference_as_percent_of_the_mean_size": 2.0, "mean_absolute_difference_in_changes_between_members_as_percent_of_their_mean_size": 6.0}, "PBEsol against r²SCAN": {"on_each_member's_sign": {"agree": 7, "disagree": 0}, "on_each_pair's_order": {"agree": 19, "disagree": 0, "too_close_to_tell": 2}, "mean_difference": 0.463, "mean_absolute_difference_as_percent_of_the_mean_size": 7.1, "mean_absolute_difference_in_changes_between_members_as_percent_of_their_mean_size": 10.7}}}, {"quantity": "Cl 2p3/2 binding energy from the Fermi level, in eV", "methods_and_checks": ["Plane-wave PAW DFT in VASP 6.6.1, as the difference of total energies with and without a core hole, corrected on a surface for the hole's periodic images. Each functional takes the same structure, which r²SCAN+rVV10 in our DFT code relaxed, mostly from a learned potential's proposal. Each element's binding energies are tied to one measured line, so the functionals' agreement on their size shows little, and it's their changes between members that test them. The runs have a frozen core, and on our test molecules r²SCAN's 2p shifts of Al, Si, P and S were on average 6 to 7% larger than all-electron PySCF's, by up to 0.6 eV, and some metals' were off by as large a share or more. A small shift whose initial- and final-state parts nearly cancel can be off by a larger one. A member with unlike atoms of an element gives the sort that its note names. Unless the quantity names an element, that atom can be of another element from one member to the next, as the one that binds comes first. Outside metals each face has its own zero, its vacuum level, so a change of binding energy between faces includes that of their potentials, and spectra wouldn't show it as it stands. Members can differ in their site and coverage, and their own records have the known errors."], "members": [{"member": "bare Co(0001)", "note": "2p3/2 of Cl, bonded to 3 Co of the surface; its sort is unchecked against measurements", "r²SCAN": 198.58, "RPBE": 198.6, "PBEsol": 198.64}, {"member": "bare Cu(111)", "note": "2p3/2 of Cl, bonded to 3 Cu of the surface; its sort is unchecked against measurements", "r²SCAN": 198.24, "RPBE": 198.31, "PBEsol": 198.33}, {"member": "bare Mo(110)", "note": "2p3/2 of Cl, bonded to 3 Mo of the surface; its own record has a doubt; its sort is unchecked against measurements", "r²SCAN": 199.31, "RPBE": 199.35, "PBEsol": 199.41}, {"member": "bare Ru(0001)", "note": "2p3/2 of Cl, bonded to 3 Ru of the surface; its sort is unchecked against measurements", "r²SCAN": 198.8, "RPBE": 198.87, "PBEsol": 198.92}, {"member": "bare Rh(111)", "note": "2p3/2 of Cl, bonded to 3 Rh of the surface; its sort is unchecked against measurements", "r²SCAN": 198.49, "RPBE": 198.58, "PBEsol": 198.65}, {"member": "bare W(110)", "note": "2p3/2 of Cl, bonded to 3 W of the surface; its sort is unchecked against measurements", "r²SCAN": 199.56, "RPBE": 199.6, "PBEsol": 199.63}, {"member": "bare Ir(111)", "note": "2p3/2 of Cl, bonded to 3 Ir of the surface; its sort is unchecked against measurements", "r²SCAN": 198.62, "RPBE": 198.71, "PBEsol": 198.77}], "agreement": {"margin": 0.1, "all methods": {"on_each_member's_sign": {"agree": 7, "disagree": 0}, "on_each_pair's_order": {"agree": 19, "disagree": 0, "too_close_to_tell": 2}}, "RPBE against r²SCAN": {"on_each_member's_sign": {"agree": 7, "disagree": 0}, "on_each_pair's_order": {"agree": 19, "disagree": 0, "too_close_to_tell": 2}, "mean_difference": 0.06, "mean_absolute_difference_as_percent_of_the_mean_size": 0.0, "mean_absolute_difference_in_changes_between_members_as_percent_of_their_mean_size": 5.8}, "PBEsol against r²SCAN": {"on_each_member's_sign": {"agree": 7, "disagree": 0}, "on_each_pair's_order": {"agree": 19, "disagree": 0, "too_close_to_tell": 2}, "mean_difference": 0.107, "mean_absolute_difference_as_percent_of_the_mean_size": 0.1, "mean_absolute_difference_in_changes_between_members_as_percent_of_their_mean_size": 8.4}}}, {"quantity": "shift from free PCl3's Cl bonded to P, in eV", "methods_and_checks": ["Plane-wave PAW DFT in VASP 6.6.1, as the difference of total energies with and without a core hole, corrected on a surface for the hole's periodic images. Each functional takes the same structure, which r²SCAN+rVV10 in our DFT code relaxed, mostly from a learned potential's proposal. Each element's binding energies are tied to one measured line, so the functionals' agreement on their size shows little, and it's their changes between members that test them. The runs have a frozen core, and on our test molecules r²SCAN's 2p shifts of Al, Si, P and S were on average 6 to 7% larger than all-electron PySCF's, by up to 0.6 eV, and some metals' were off by as large a share or more. A small shift whose initial- and final-state parts nearly cancel can be off by a larger one. A member with unlike atoms of an element gives the sort that its note names. Unless the quantity names an element, that atom can be of another element from one member to the next, as the one that binds comes first. Outside metals each face has its own zero, its vacuum level, so a change of binding energy between faces includes that of their potentials, and spectra wouldn't show it as it stands. Members can differ in their site and coverage, and their own records have the known errors."], "members": [{"member": "bare Co(0001)", "note": "2p3/2 of Cl, bonded to 3 Co of the surface; counted from free PCl3's Cl bonded to P; its sort is unchecked against measurements", "r²SCAN": -2.8, "RPBE": -2.91, "PBEsol": -2.64}, {"member": "bare Cu(111)", "note": "2p3/2 of Cl, bonded to 3 Cu of the surface; counted from free PCl3's Cl bonded to P; its sort is unchecked against measurements", "r²SCAN": -3.31, "RPBE": -3.37, "PBEsol": -3.13}, {"member": "bare Mo(110)", "note": "2p3/2 of Cl, bonded to 3 Mo of the surface; counted from free PCl3's Cl bonded to P; its own record has a doubt; its sort is unchecked against measurements", "r²SCAN": -2.45, "RPBE": -2.49, "PBEsol": -2.24}, {"member": "bare Ru(0001)", "note": "2p3/2 of Cl, bonded to 3 Ru of the surface; counted from free PCl3's Cl bonded to P; its sort is unchecked against measurements", "r²SCAN": -2.55, "RPBE": -2.55, "PBEsol": -2.28}, {"member": "bare Rh(111)", "note": "2p3/2 of Cl, bonded to 3 Rh of the surface; counted from free PCl3's Cl bonded to P; its sort is unchecked against measurements", "r²SCAN": -2.77, "RPBE": -2.75, "PBEsol": -2.44}, {"member": "bare W(110)", "note": "2p3/2 of Cl, bonded to 3 W of the surface; counted from free PCl3's Cl bonded to P; its sort is unchecked against measurements", "r²SCAN": -1.92, "RPBE": -2.01, "PBEsol": -1.84}, {"member": "bare Ir(111)", "note": "2p3/2 of Cl, bonded to 3 Ir of the surface; counted from free PCl3's Cl bonded to P; its sort is unchecked against measurements", "r²SCAN": -2.21, "RPBE": -2.23, "PBEsol": -1.97}], "agreement": {"margin": 0.1, "all methods": {"on_each_member's_sign": {"agree": 7, "disagree": 0}, "on_each_pair's_order": {"agree": 19, "disagree": 0, "too_close_to_tell": 2}}, "RPBE against r²SCAN": {"on_each_member's_sign": {"agree": 7, "disagree": 0}, "on_each_pair's_order": {"agree": 19, "disagree": 0, "too_close_to_tell": 2}, "mean_difference": -0.0429, "mean_absolute_difference_as_percent_of_the_mean_size": 1.9, "mean_absolute_difference_in_changes_between_members_as_percent_of_their_mean_size": 10.8}, "PBEsol against r²SCAN": {"on_each_member's_sign": {"agree": 7, "disagree": 0}, "on_each_pair's_order": {"agree": 19, "disagree": 0, "too_close_to_tell": 2}, "mean_difference": 0.21, "mean_absolute_difference_as_percent_of_the_mean_size": 8.2, "mean_absolute_difference_in_changes_between_members_as_percent_of_their_mean_size": 18.2}}}, {"quantity": "shift from the substrate's own line, of a surface atom that the species has changed, in eV", "methods_and_checks": ["Plane-wave PAW DFT in VASP 6.6.1, as the difference of total energies with and without a core hole, corrected on a surface for the hole's periodic images. Each functional takes the same structure, which r²SCAN+rVV10 in our DFT code relaxed, mostly from a learned potential's proposal. Each element's binding energies are tied to one measured line, so the functionals' agreement on their size shows little, and it's their changes between members that test them. The runs have a frozen core, and on our test molecules r²SCAN's 2p shifts of Al, Si, P and S were on average 6 to 7% larger than all-electron PySCF's, by up to 0.6 eV, and some metals' were off by as large a share or more. A small shift whose initial- and final-state parts nearly cancel can be off by a larger one. A member with unlike atoms of an element gives the sort that its note names. Unless the quantity names an element, that atom can be of another element from one member to the next, as the one that binds comes first. Outside metals each face has its own zero, its vacuum level, so a change of binding energy between faces includes that of their potentials, and spectra wouldn't show it as it stands. Members can differ in their site and coverage, and their own records have the known errors."], "members": [{"member": "bare Co(0001)", "note": "2p3/2 of surface Co bonded to 9 Co, and to P of the species; its own record has a doubt; its sort is unchecked against measurements", "r²SCAN": -0.07, "RPBE": -0.06, "PBEsol": -0.08}, {"member": "bare Cu(111)", "note": "2p3/2 of surface Cu bonded to 9 Cu, and to P of the species; the mean of 1 at -0.11 and 2 at 0.19 in r²SCAN; its sort is unchecked against measurements", "r²SCAN": 0.09, "RPBE": 0.1, "PBEsol": 0.1}, {"member": "bare Mo(110)", "note": "3d5/2 of surface Mo bonded to 10 Mo, and to P of the species; its own record has a doubt; its sort is unchecked against measurements", "r²SCAN": -0.18, "RPBE": -0.2, "PBEsol": -0.21}, {"member": "bare Ru(0001)", "note": "3d5/2 of surface Ru bonded to 9 Ru, and to P of the species; its sort is unchecked against measurements", "r²SCAN": -0.28, "RPBE": -0.28, "PBEsol": -0.28}, {"member": "bare Rh(111)", "note": "3d5/2 of surface Rh bonded to 9 Rh, and to P of the species; its sort is unchecked against measurements", "r²SCAN": -0.16, "RPBE": -0.18, "PBEsol": -0.2}, {"member": "bare W(110)", "note": "4f7/2 of surface W bonded to 10 W, and to P of the species; its sort is unchecked against measurements", "r²SCAN": -0.16, "RPBE": -0.17, "PBEsol": -0.17}, {"member": "bare Ir(111)", "note": "4f7/2 of surface Ir bonded to 9 Ir, and to P of the species; its sort is unchecked against measurements", "r²SCAN": -0.27, "RPBE": -0.27, "PBEsol": -0.28}], "agreement": {"margin": 0.1, "all methods": {"on_each_member's_sign": {"agree": 5, "disagree": 0, "too_close_to_tell": 2}, "on_each_pair's_order": {"agree": 10, "disagree": 0, "too_close_to_tell": 11}}, "RPBE against r²SCAN": {"on_each_member's_sign": {"agree": 5, "disagree": 0, "too_close_to_tell": 2}, "on_each_pair's_order": {"agree": 10, "disagree": 0, "too_close_to_tell": 11}, "mean_difference": -0.00429, "mean_absolute_difference_as_percent_of_the_mean_size": 5.8, "mean_absolute_difference_in_changes_between_members_as_percent_of_their_mean_size": 10.5}, "PBEsol against r²SCAN": {"on_each_member's_sign": {"agree": 5, "disagree": 0, "too_close_to_tell": 2}, "on_each_pair's_order": {"agree": 11, "disagree": 0, "too_close_to_tell": 10}, "mean_difference": -0.0129, "mean_absolute_difference_as_percent_of_the_mean_size": 9.1, "mean_absolute_difference_in_changes_between_members_as_percent_of_their_mean_size": 13.7}}}]}